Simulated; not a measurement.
{"formula": "SnSiF6", "space_group": "C2/c", "property": "band gap under pressure", "method": {"name": "r²SCAN, from cells of slightly less and more volume with the shape and atoms relaxed, at 0 K", "program": "dft", "known_error": "In our tests of r²SCAN on nine mostly stiff crystals without moments, the gap's dE/d ln V was on average 1.0 eV from the measured one and its dE/dP 7 meV per GPa, though a soft crystal's error per GPa can be many times that."}, "notes": ["The slopes leave out spin–orbit coupling, which can change them.", "The remaining notes are on the crystal's structure and ground state.", "The gap of a halide in r²SCAN is typically 25 to 35% too narrow, by our tests."], "caution": "Some of these results are doubtful; see the notes after them.", "structure": {"cell": {"a": 9.285, "b": 4.861, "c": 9.304, "beta": 103.39}, "sites": [["Sn", "4e", 0, 0.2367, 0.25], ["Si", "4c", 0.25, 0.25, 0], ["F", "8f", 0.0942, 0.3955, 0.8871], ["F", "8f", 0.1519, 0.0294, 0.5157], ["F", "8f", 0.2027, 0.3888, 0.1506]], "relaxed_in": "r²SCAN", "starting_structure": "a guess, made by putting other elements into another crystal's structure, and relaxing or resizing it with learned potentials"}, "values": {"gap_slope_with_pressure_meV_per_GPa": -30.6, "gap_slope_with_log_volume_eV": 0.83, "least_direct_gap_slope_with_log_volume_eV": 0.83, "hydrostatic_bulk_modulus_GPa": 27.0}, "ground_state": {"method": "r²SCAN", "program": "dft", "energy_above_hull_meV_per_atom": 0, "band_gap_eV": 5.52, "band_gap_with_spin_orbit_eV": 5.45, "magnetic_order": "none"}, "notes_on_the_results": {"notes": ["With 2% less and more volume (steps of 0.02 in ln V), and the shape and atoms relaxed, the pressure changes by +0.59 and −0.49 GPa, which is a bulk modulus of 27.0 GPa. Each 1% of volume changes a by 0.29%, b by 0.45% and c by 0.31%, and the angles too.", "The r²SCAN gap changes by −17 meV when squeezed and by +16 meV when stretched, so dE/d ln V is 0.83 eV and dE/dP is −30.6 meV per GPa.", "The gap stays direct, so the least direct gap has nearly the same slope.", "A slope of under 1 eV in the volume is within the method's error, so even its sign is unsure."]}, "run_times": {"this_property": ["r²SCAN relaxation in a fixed cell, 7 runs (16 atoms, 200 k-points): from 10 s (3 steps) to 31 s (6 steps) on 16 vCPUs (AMD EPYC), summing to 1.9 min.", "r²SCAN single point with band energies, 2 runs (16 atoms, 50 k-points, bands at 52 k-points): 15 s each on 4 vCPUs (AMD EPYC).", "r²SCAN single point with band energies (16 atoms, 50 k-points, bands at 52 k-points): 8 s on 16 vCPUs (AMD EPYC).", "Together these used 35 vCPU-minutes."]}}